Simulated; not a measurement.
{"formula": "Ni3Rh4Ir", "space_group": "C2/m", "property": "Bader charges", "method": {"name": "r²SCAN, with Bader's analysis of the density", "program": "our DFT code", "known_error": "In our tests on over 100 crystals, our DFT code's and VASP's mean charges of an element differed by 0.01 e in the median, and by about 0.3 e at most, in perchlorates, where our DFT code's match a calculation with all the electrons."}, "notes": ["Sites are numbered by element in the order of the structure's list, and are given only where an element's atoms differ by 0.05 e or more.", "A Bader charge is not an oxidation state: in a salt it's usually smaller, and in an alloy it also counts how the atoms share the space.", "Our own script averages the atoms' charges, and gives any maximum of the density on a bond between two like atoms of a non-metal or metalloid to those atoms.", "Electrons between the atoms, as in an electride, count as an atom's unless the density has a maximum there.", "The values leave out spin–orbit coupling.", "The remaining notes are on the crystal's structure and ground state.", "r²SCAN can give a metal moments that are too large, or that the real one lacks, and can choose the wrong order."], "values": {"mean_charges_e": {"Ni": 0.23, "Rh": -0.11, "Ir": -0.23}, "charges_of_unlike_sites_e": {"Rh1": -0.08, "Rh2": -0.15}, "mean_basin_volumes_Å3": {"Ni": 10.4, "Rh": 14.0, "Ir": 15.4}}, "structure": {"cell": {"a": 8.29, "b": 3.72, "c": 7.452, "beta": 116.9}, "sites": [["Ni", "2a", 0, 0, 0], ["Ni", "4i", 0.4981, 0, 0.2474], ["Rh", "4i", 0.2475, 0, 0.3724], ["Rh", "4i", 0.253, 0, 0.8786], ["Ir", "2c", 0, 0, 0.5]], "relaxed_in": "r²SCAN", "starting_structure": "a calculated one from the Alexandria database"}, "ground_state": {"method": "r²SCAN", "program": "our DFT code", "energy_above_hull_meV_per_atom": 40, "magnetic_order": "ferromagnetic"}, "run_times": {"this_property": ["Our DFT code, r²SCAN single point with Bader charges (8 atoms, 960 k-points, spin-polarised): 63 s on 16 vCPUs (AMD EPYC)."]}}